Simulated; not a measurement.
{"formula": "Sc2CoIn8", "space_group": "P4/mmm", "property": "optical response and colour of a metal", "method": {"name": "r²SCAN", "program": "dft", "known_error": "In our tests on 21 metals, its reflectance near 633 nm missed the measured one by 4 percentage points in the median, but by 19 to 28 in copper, TiN and AuAl₂, and in an earlier test by 38 in VN."}, "notes": ["The spectrum is that of independent particles, without local fields or spin–orbit coupling. The free electrons' damping isn't calculated, but taken as 0.1 eV. The transitions between bands are smeared by 0.1 eV, and their lifetimes, which would smooth peaks and dips, are left out.", "A reflectance is a flat surface's at normal incidence, and the colour is that of its mirror reflection in daylight. They and ε are means over polarisations. The film is free-standing and has that mean ε, and the sunlight is AM1.5G. The sphere is far smaller than the wavelength, and a value for a range is a mean over photon energy.", "The lowest plasmon is taken as the first energy at which ε₁ rises through zero with an ε₂ under 2, or under 5 if that zero is sharp. The strongest peak of energy loss can lie far higher. Over 8 eV ε₁ often grazes zero, so the plasmon can be many eV wide, and another zero could have counted. Its energy hasn't been tested against measurement."], "values": {"unscreened_plasma_energy_of_free_electrons_eV": 4.34, "least_unscreened_plasma_energy_over_polarisations_eV": 3.08, "polarisation_of_plasmon_and_onset": "across c", "lowest_plasmon_eV": 12.39, "interband_onset_eV": null, "reflectance_percent": {"450 nm": 59, "550 nm": 64, "633 nm": 65, "650 nm": 65}, "permittivity_at_633_nm": {"ε1": -7.4, "ε2": 31}, "interband_ε2": {"0.5 eV": 44, "0.75 eV": 42, "1 eV": 46, "1.25 eV": 35, "1.5 eV": 38, "2 eV": 30, "3 eV": 16, "5 eV": 8.1}, "plasmonic_quality_−ε1/ε2_at_633_nm": 0.24, "colour_CIELAB": {"L*": 84, "a*": -2, "b*": 4, "C*": 4}, "sunlight_absorbed_by_an_opaque_piece_percent": 36, "daylight_through_a_10_nm_film_percent": 16, "width_of_hyperbolic_range_eV": 0.0, "absorption_of_a_small_sphere_in_water_um2_per_um3": {"400 to 700 nm": 12, "700 to 1350 nm": 3.6}, "mean_interband_ε2_from_800_to_2500_nm": 41}, "structure": {"cell": {"a": 4.476, "c": 11.829}, "sites": [["Sc", "2g", 0, 0, 0.3084], ["Co", "1a", 0, 0, 0], ["In", "2e", 0, 0.5, 0.5], ["In", "2h", 0.5, 0.5, 0.3084], ["In", "4i", 0, 0.5, 0.1224]], "relaxed_in": "r²SCAN", "starting_structure": "a calculated one from the Alexandria database"}, "ground_state": {"method": "r²SCAN", "program": "dft", "energy_above_hull_meV_per_atom": 0, "magnetic_order": "none"}, "notes_on_the_results": {"notes": ["The free electrons' plasma energy is 4.34 eV (4.8 across c and 3.1 along c). The plasmon is given for light polarised across c, where the crystal conducts best. That polarisation's ε₁ first rises through zero at 1.03 eV, but with an ε₂ of 35 that is too damped to count as a plasmon. The lowest zero that is sharp, or has little loss, is the plasmon at 12.39 eV.", "Up to 8 eV, the mean ε₂ of the transitions between bands has a local peak of 48 at 0.9 eV. For light polarised across c, the ε₂ of the transitions between bands is already over 1 at 0.3 eV, the lowest energy that is looked at, so no onset is given. A clear window, in which it stays under 1 just above the plasmon, is looked for only where the plasmon lies under 5 eV.", "At 633 nm, depending on the polarisation, it reflects 62% across c and 70% along c, a contrast of 9 points by the unrounded values.", "The absorption of a small sphere of it in water has no strong, clear peak between 0.5 and 5 eV, but rises to 54 μm² per μm³ by 5 eV. The sphere's plasmon needs ε₁ near −3.5 and a small ε₂.", "From 0.41 eV to 1.03 eV, ε₁ is negative for one polarisation and positive for another, and that is the widest of several such stretches. But to count as hyperbolic it has to be larger in size than ε₂ in both, and no such range is 0.05 eV wide. Within that stretch it comes nearest at 0.66 eV, where ε is −20 + 40i across c and 27 + 55i along c."]}, "run_times": {"this_property": ["r²SCAN single point with independent-particle optics (11 atoms, 256 k-points, 128-point k-mesh for the optics, 157 bands, k·p interpolation between the k-points): 2.0 min on 4 vCPUs (AMD EPYC)."]}}